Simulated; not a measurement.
{"fragment": "CNH", "formula": "CHN", "face": "NiSi(010)", "about": "Part of a network of reactions for the thermal atomic layer deposition of NiSi on itself. The slab was cut from the crystal at rev-vdW-DF2's lattice (a = 5.156, b = 3.364, c = 5.600 Å), and is 6.7 Å thick, with its lowest 40% of atoms held and Ni and Si outermost. In rev-vdW-DF2 its surface energy is 16% above that of the lowest face that was tried, (111), at chemical potentials midway between those of the film's equilibria with its two neighbouring solids. In rev-vdW-DF2's tests of this slab with Cl, CO and an adatom, a finer k-mesh than the energies' moved an energy of adsorption by up to 0.01 eV (0.9%), a wider cell (where the site was the same) by 0.05 eV (3.9%), and more held layers by 0.03 eV (2.3%), where the percentages are of those energies' mean size. Large adsorbates in the wide cell also shift the top atoms sideways, by up to 0.5 Å, which those tests don't cover. ", "method": "Plane-wave PAW DFT. rev-vdW-DF2 made the structures and vibrations, from starts that learned potentials proposed, and r²SCAN+rVV10, optB88-vdW and RPBE are single points on those structures. optB88-vdW is close kin to rev-vdW-DF2, so their agreement shows little, and RPBE has no dispersion, so it binds large fragments too weakly. A star marks what is adsorbed. Each fragment is alone in its cell on a clean face, where a film that grows is crowded and rough. Energies are electronic, with no zero-point energy unless they say so. The slab is Ni40Si40, with its lowest 32 atoms held, in a cell of 1.16 nm² by 22.5 Å, with a dipole correction. Its k-mesh is 2×2 shifted for structures and 3×3 shifted for energies, which are extrapolated from a Gaussian smearing of 0.2 eV. Each energy had a search for lower electronic states. rev-vdW-DF2's also tested for a magnet, and the other methods have spin only where it found one. Free molecules and solids were relaxed in rev-vdW-DF2 too, in cells and meshes of their own, and each method has one cutoff for them and the slab. Atoms count as bonded within 1.22 times the sum of their covalent radii plus 0.1 Å, and hollows of different stacking aren't told apart. Wavenumbers are with the slab held still, so by the reduced mass the stretch of a bond to one of its atoms is too low, by up to about half where that atom is much the lighter.", "search": "The learned potential PET-MAD relaxed 40 starts, which were made by docking it at random sites. It then tried 16 changes to the lowest. Another learned potential relaxed 96 more starts. DFT relaxed 5 of the proposed structures.", "known_errors": ["Against 9 binding energies of H, O and small molecules on Ru, Rh and Ir, derived from measurements, the mean absolute error was 0.33 eV (29% of the mean size) in rev-vdW-DF2, 0.49 (43%) in r²SCAN+rVV10, 0.33 (29%) in optB88-vdW and 0.29 (25%) in RPBE. In rev-vdW-DF2, all of them were too strong. RPBE's error is mostly that of NH₃ and two alkanes, which it binds too weakly or not at all. In rev-vdW-DF2, 7 differences between them of over 0.2 eV (0.61 on average) were 25% off, and 100% had the right sign. So rev-vdW-DF2 missed our pass mark (0.2 eV and 25%, with differences under 50% off and 85% right in sign). Trends between faces are barely tested. No measured case had a halogen, a precursor or a large ligand, or was on Mo or a compound.", "A random 75 early fragments were searched again, about three times as hard and from another seed. In rev-vdW-DF2 that found a state over 0.1 eV lower (3% of a mean formation energy) in 6 of them, by at most 0.8 eV. The larger ones among them had had about 50 to 65 starts on PET-MAD, where later ones have 112."], "formation_energy_eV": {"reaction": "CH4(g) + NH3(g) → CNH* + 3 H2(g)", "rev-vdW-DF2": 1.75, "r²SCAN+rVV10": 1.85, "optB88-vdW": 1.71, "RPBE": 2.39, "range": "0.68 eV, 35% of their mean size (0.14 eV without RPBE)", "signs": "agree"}, "in_rev-vdW-DF2": {"bonded": "C to 1 Ni and 2 Si; N to 1 Ni", "bonds_to_the_slab_Å": {"C1–Si(s)": [1.92, 1.93], "C1–Ni(s)": [2.29], "N2–Ni(s)": [1.99]}, "own_bonds_Å": {"C1–N2": 1.33, "N2–H3": 1.03}, "bader_charge_e": -1.43, "bader_charges_e": {"C1": -0.71, "N2": -1.06, "H3": 0.34}, "work_function_eV": {"clean": 5.01, "with_it": 5.0}, "d_band_centre_of_the_bonded_atoms_when_clean_eV": -1.77, "largest_move_of_a_slab_atom_Å": 0.2, "wavenumbers_cm-1": "217 308 353 430 605 757 1142 1307 3226", "poses_and_their_eV_above_it_on_the_structures_mesh": [["C to 1 Ni and 2 Si; N to 1 Ni", 0.0], ["C to 2 Ni and 1 Si; N to 1 Si", 0.03], ["C to 1 Ni and 2 Si; N to 1 Si", 0.05], ["C to 2 Ni; N to 1 Si", 0.33]], "structure_Å": "C1 0.00 0.00 0.93; N2 -0.96 0.55 1.67; H3 -0.78 1.52 1.96; Si(s) 1.44 0.91 0.02; Si(s) -0.51 -1.65 0.08; Ni(s) -2.12 0.18 0.09"}, "run_times": ["a search for a fragment's poses with the learned potential PET-MAD (83 atoms): 283 s on 16 vCPUs (Intel Xeon).", "relaxations with a learned potential, and not DFT (83 atoms): 18 s on one shared H100.", "rev-vdW-DF2 relaxation of a slab, 6 runs (80 to 83 atoms): 40 to 215 s each on 16 vCPUs (AMD EPYC, Intel Xeon).", "rev-vdW-DF2 single point on a slab, with a search for lower electronic states, 4 runs (80 to 83 atoms): 25 to 350 s each on 16 vCPUs (AMD EPYC, Intel Xeon).", "r²SCAN+rVV10 single point on a slab, with a search for lower electronic states, 2 runs (80 to 83 atoms): 106 to 243 s each on 16 vCPUs (AMD EPYC, Intel Xeon).", "optB88-vdW single point on a slab, with a search for lower electronic states, 2 runs (80 to 83 atoms): 48 to 90 s each on 16 vCPUs (Intel Xeon).", "RPBE single point on a slab, with a search for lower electronic states, 2 runs (80 to 83 atoms): 28 to 147 s each on 16 vCPUs (AMD EPYC, Intel Xeon).", "rev-vdW-DF2 force constants of an adsorbate by finite differences in the DFT code (83 atoms): 193 s on 16 vCPUs (AMD EPYC)."]}